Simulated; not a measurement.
{"formula": "CaMg2WO6", "space_group": "R3", "property": "second-order optical susceptibility", "method": {"name": "r²SCAN perturbation theory to third order, for the electrons at low frequency with the ions held", "program": "The DFT code, with our own scripts for the figures over directions", "known_error": "In our tests on 17 crystals with gaps over 1.5 eV in r²SCAN, a main entry was typically 15% from the one measured with infrared light and at worst 3 times it, in NaNO₂, and small entries were far rougher."}, "notes": ["The response has local fields but no excitons, and keeps r²SCAN's own gap, which is about 3.9 eV on its k-mesh, though a mesh can miss the band edges.", "d is half of χ⁽²⁾, in Voigt's notation with x along a and z along c. Symmetry, and Kleinman's at low frequency, gives the entries that aren't listed, and all change sign in the inverted crystal.", "A powder's d is Kurtz and Perry's root mean square over orientations, which ignores phase matching. The largest d is a size, without its sign.", "Miller's ratio is the powder's d over the cube of the mean linear susceptibility.", "The values leave out spin–orbit coupling.", "The remaining notes are on the crystal's structure and ground state.", "In a wide-gap oxide of Ti, V, Nb, Ta, Mo or W, the gap in r²SCAN is typically 0 to 15% below the measured edge of absorption, by our tests.", "With spin–orbit coupling a gap in r²SCAN is usually too narrow, so it needn't be nearer the real one than the gap without."], "values": {"powder_d_pm_per_V": 2.6, "largest_d_with_pump_and_harmonic_polarised_alike_pm_per_V": 3.37, "light_polarised_for_that_d": "along c", "d_pm_per_V": {"d33": 3.37, "d22": -2.9, "d31": 0.5, "d11": 0.32}, "refractive_indices_for_light_polarised": {"across c": 1.968, "along c": 1.932}, "miller_ratio_pm_per_V": 0.115}, "structure": {"cell": {"a": 5.282, "c": 14.267}, "sites": [["Ca", "3a", 0, 0, 0], ["Mg", "3a", 0, 0, 0.217], ["Mg", "3a", 0, 0, 0.7192], ["W", "3a", 0, 0, 0.5173], ["O", "9b", 0.0258, 0.3445, 0.121], ["O", "9b", 0.0767, 0.7054, 0.2761]], "relaxed_in": "r²SCAN", "starting_structure": "a calculated one from the Alexandria database"}, "ground_state": {"method": "r²SCAN", "program": "dft", "energy_above_hull_meV_per_atom": 83, "magnetic_order": "none"}, "run_times": {"this_property": ["r²SCAN DFPT Raman tensors and χ⁽²⁾ with their ground state (10 atoms, 3×3×3 k-mesh, 5×5×5 k-mesh for the density and further k-points of its own for the field's response): 53 s on 16 vCPUs (Intel Xeon)."]}}